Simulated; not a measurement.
{"formula": "SrCa2LaIn4", "space_group": "R-3m", "property": "relaxed structure and formation energy", "method": {"name": "r²SCAN", "program": "dft", "known_error": "On alloys and other crystals with few anions or none in our tests, it missed measured formation enthalpies by 0.05 eV per atom and volumes by 1.5% on average. Its competing phases and elements may have used one too. Put on one zero, their energies agreed within 0.13 meV per atom in nine of ten, but about one magnetic run in fifty ended in another state."}, "notes": ["A learned potential took the relaxation's first steps, and DFT finished it. No distortion of lower symmetry was looked for, except any that an order of spins or orbitals brings, so the crystal may be unstable against one.", "The hull is built from a list of measured and predicted phases of these elements, in the same method. Most of those were relaxed by a learned potential and then loosely by DFT, which in a few left the potential's cell as it was.", "The states at the Fermi level are averaged over about 0.1 eV.", "A label such as In1 counts that element's sites, in the structure's order.", "Our list of phases has no other structure of this formula, so none was compared."], "structure": {"cell": {"a": 5.546, "c": 27.269}, "sites": [["Sr", "3a", 0, 0, 0], ["Ca", "6c", 0, 0, 0.2509], ["La", "3b", 0, 0, 0.5], ["In", "6c", 0, 0, 0.1252], ["In", "6c", 0, 0, 0.3768]], "relaxed_in": "r²SCAN", "before_relaxation": {"source": "a calculated one from the Alexandria database", "space_group": "R-3m", "cell": {"a": 5.568, "c": 27.305}, "sites": [["Sr", "3a", 0, 0, 0], ["Ca", "6c", 0, 0, 0.2507], ["La", "3b", 0, 0, 0.5], ["In", "6c", 0, 0, 0.1258], ["In", "6c", 0, 0, 0.3767]]}}, "values": {"formation_energy_eV_per_atom": -0.585, "energy_above_hull_meV_per_atom": 14, "cohesive_energy_eV_per_atom": 3.02, "band_gap_eV": 0.0, "states_at_fermi_level_per_eV_per_atom": 0.57, "unenhanced_sommerfeld_coefficient_mJ_per_K2_per_mol_of_atoms": 1.35, "density_g_per_cm3": 5.25, "volume_Å3_per_atom": 30.26, "magnetic_order": "none", "dimensions_of_bonding": 3, "is_polar": false, "nearest_neighbours_Å": {"La–In": 3.36, "Ca–In": 3.37, "Sr–In": 3.41}, "neighbours": {"Sr": "8 In (6 at 3.41 and 2 at 3.42 Å) and 6 Ca at 3.91 Å", "Ca": "8 In (3 at 3.37, 3 at 3.41 and 2 at 3.43 Å), 3 Sr at 3.91 Å and 3 La at 3.94 Å", "La": "8 In (2 at 3.36 and 6 at 3.40 Å) and 6 Ca at 3.94 Å", "In1": "3 La at 3.40 Å, 4 Ca (3 at 3.41 and 1 at 3.43 Å) and 1 Sr at 3.42 Å", "In2": "1 La at 3.36 Å, 4 Ca (3 at 3.37 and 1 at 3.43 Å) and 3 Sr at 3.41 Å"}, "shortest_distances_of_other_pairs_Å": {"In–In": 3.9}, "lowest_mixture_of_other_formulas": [{"formula": "CaIn", "space_group": "I4/mmm", "share_of_atoms": 0.5, "formation_energy_eV_per_atom": -0.586, "structure_is_from": "the Materials Project"}, {"formula": "SrIn", "space_group": "Fdd2", "share_of_atoms": 0.25, "formation_energy_eV_per_atom": -0.564, "structure_is_from": "the Materials Project"}, {"formula": "LaIn", "space_group": "I4/mmm", "share_of_atoms": 0.25, "formation_energy_eV_per_atom": -0.66, "structure_is_from": "our own calculations"}], "energy_above_that_mixture_meV_per_atom": 14}, "notes_on_the_results": {"notes": ["The formation energy is relative to fcc Sr (ferromagnetic in r²SCAN, unlike the real metal; the moments lower that metal by about 8 meV per Sr atom), fcc Ca, double hcp La and tetragonal In.", "No moments survive from a start with parallel spins."]}, "run_times": {"relaxation_and_ground_state": ["The learned potential PET-MAD, first guess at the structure, which DFT may not use (8 atoms): 11 s on 4 vCPUs (AMD EPYC).", "r²SCAN single point, 4 runs (8 atoms): from 10 s (196 k-points, light settings) to 20 s (196 k-points, spin-polarised, light settings) on 4 vCPUs (AMD EPYC), summing to 61 s.", "r²SCAN relaxation (8 atoms, 196 k-points, 4 steps): 8 s on 16 vCPUs (AMD EPYC).", "r²SCAN single point with band energies (8 atoms, 196 k-points, bands at 98 k-points): 14 s on 16 vCPUs (AMD EPYC).", "Together these used 11 vCPU-minutes."]}}